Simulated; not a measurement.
{"formula": "TeSe2", "space_group": "R-3m", "property": "infrared spectrum", "method": {"name": "r²SCAN+rVV10, from the harmonic vibrations at Γ and the Born charges, with the response to a field in r²SCAN", "program": "dft", "known_error": "In our tests of r²SCAN on 200 measured infrared and Raman lines of 41 crystals, half of the frequencies were within 1.6% and nine in ten within 7%, soft ones worst, but no intensity was compared with a measurement."}, "notes": ["By symmetry, the optical modes are A1g + Eg, seen in Raman spectra alone; and A2u + Eu, seen in infrared spectra alone.", "Only a few kinds of bond are examined in naming a mode's motion, so it may also stretch others.", "The lines are at their harmonic, transverse frequencies. Stability away from Γ wasn't calculated. Intensities are areas, averaged over directions and for a mole of the formula as it's written. A relative one has the largest as 100, and is null where symmetry forbids the line. Brackets give the direction of the field that is absorbed. Only the main shares of the kinetic energy are given.", "The values leave out spin–orbit coupling."], "caution": "Some of these results are doubtful; see the notes after them.", "structure": {"cell": {"a": 3.92, "c": 20.69}, "sites": [["Te", "3a", 0, 0, 0], ["Se", "6c", 0, 0, 0.4141]], "relaxed_in": "r²SCAN+rVV10", "starting_structure": "a calculated one from the Open Quantum Materials Database"}, "values": {"infrared_active_lines": 2, "strongest_line_cm-1": null}, "ground_state": {"method": "r²SCAN+rVV10", "program": "dft", "energy_above_hull_meV_per_atom": 48, "magnetic_order": "none"}, "notes_on_the_results": {"notes": ["In r²SCAN+rVV10 the gap is only 0.23 eV, under the 0.3 eV that we ask of an infrared spectrum. So the spectrum's numbers are only as calculated, and none but the number of lines counts as a value.", "The Born charges, as means over directions and each element's atoms, are 6.21 for Te and −3.10 for Se. A line's dipole needn't follow from the mean Born charges, since their principal values run from 0.50 to 9.06 for Te and from −4.53 to −0.25 for Se.", "The remaining notes are on the crystal's structure and ground state.", "The crystal lies 48 meV per atom above another structure of this formula, one from the Materials Project in space group C2, whose strongest bonds, judged by their lengths, form chains.", "In r²SCAN+rVV10, a gap as narrow as this crystal's is often half the real one, or less."]}, "run_times": {"this_property": ["r²SCAN+rVV10 finite-difference Γ-point phonons with their ground state (3 atoms, 500 k-points): 26 s on 16 vCPUs (Intel Xeon).", "r²SCAN DFPT permittivity and Born charges with their ground state (3 atoms, 500 k-points, further k-points of its own for the field's response): 2.1 min on 4 vCPUs (AMD EPYC).", "Together these used 15 vCPU-minutes."]}}